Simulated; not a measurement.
{"formula": "(PCl4)(ICl2)", "space_group": "P-42_1m", "property": "Bader charges", "method": {"name": "r²SCAN+rVV10, with Bader's analysis of the density", "program": "our DFT code", "known_error": "In our tests on over 100 crystals, our DFT code's and VASP's mean charges of an element differed by 0.01 e in the median, and by about 0.3 e at most, in perchlorates, where our DFT code's match a calculation with all the electrons."}, "notes": ["A Bader charge is not an oxidation state: in a salt it's usually smaller, and in an alloy it also counts how the atoms share the space.", "Our own script averages the atoms' charges, and gives any maximum of the density on a bond between two like atoms of a non-metal or metalloid to those atoms.", "The values leave out spin–orbit coupling.", "The remaining notes are on the crystal's structure and ground state.", "In a crystal of molecules, the gap in r²SCAN+rVV10 was typically 35 to 45% narrower than by G₀W₀ in our tests.", "With spin–orbit coupling a gap in r²SCAN+rVV10 is usually too narrow, so it needn't be nearer the real one than the gap without."], "structure": {"cell": {"a": 9.27, "c": 5.591}, "sites": [["P", "2a", 0, 0, 0], ["I", "2c", 0, 0.5, 0.3345], ["Cl", "4e", 0.1957, 0.6957, 0.3369], ["Cl", "8f", 0.0859, 0.8551, 0.7894]], "relaxed_in": "r²SCAN+rVV10", "starting_structure": "a calculated one from the Materials Project"}, "values": {"mean_charges_e": {"P": 2.9, "I": 0.31, "Cl": -0.53}, "mean_basin_volumes_Å3": {"P": 6.0, "I": 46.8, "Cl": 29.6}}, "ground_state": {"method": "r²SCAN+rVV10", "program": "our DFT code", "energy_above_hull_meV_per_atom": 0, "magnetic_order": "none"}, "notes_on_the_results": {"notes": ["The basins leave out 4% of the cell, where the density is under 0.001 electrons per bohr³."]}, "run_times": {"this_property": ["Our DFT code, r²SCAN+rVV10 single point with Bader charges (16 atoms, 80 k-points): 35 s on 4 vCPUs (AMD EPYC)."]}}